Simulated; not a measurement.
{"formula": "CsAgCl2", "space_group": "Cmcm", "property": "point defect", "of": {"defect": "Cd on Ag's site"}, "method": {"name": "r²SCAN+rVV10 supercell at one k-point, searched from several starting structures in PBEsol, corrected for its size, and set against HSE06's band edges", "program": "VASP 6.6.1, with our DFT code for the band edges and the permittivity, and pydefect 0.10.1 for the correction"}, "notes": ["Charges from +1 to −1 were calculated, in a supercell of 48 atoms whose images lie 11.2 Å apart. There, at one mean-value k-point, away from Γ, VASP relaxed twelve defect structures with PBEsol, and then, with r²SCAN+rVV10, the best at each charge that the defect held. A relaxation stops, often at its first step in the second functional, once it is predicted to gain under 4 meV more in the first or 8 meV in the second, and that gain is counted. One that runs out of steps may have up to 50 meV left. The size correction (after Kumagai and Oba) uses a static permittivity of 6.0 to 9.3 by axis.", "The remaining notes are on the crystal's structure and ground state.", "r²SCAN+rVV10 puts Cu's and Ag's filled d levels too high, so such a compound's gap is typically 1 to 2 eV too narrow, and can close."], "caution": "Some of these results are doubtful; see the notes after them.", "structure": {"cell": {"a": 4.348, "b": 19.109, "c": 5.576}, "sites": [["Cs", "4c", 0, 0.0838, 0.25], ["Ag", "4c", 0, 0.3007, 0.25], ["Cl", "4c", 0, 0.4325, 0.25], ["Cl", "4c", 0, 0.724, 0.25]], "relaxed_in": "r²SCAN+rVV10", "starting_structure": "a measured one from the Crystallography Open Database"}, "values": {"host_band_gap_eV": 3.79, "stable_charges": null, "transition_levels": [{"charges": "+1/0", "above_valence_band_eV": null, "below_conduction_band_eV": null}, {"charges": "0/-1", "above_valence_band_eV": null, "below_conduction_band_eV": null}], "formation_energy_with_fermi_level_at_valence_band_top_eV": {"+1": -0.64, "0": null, "-1": 5.15}, "formation_energy_with_fermi_level_in_mid_gap_eV": null, "growth_for_these_energies": {"favours_the_defect": "most", "chemical_potentials_from_elements_at_0_K_eV": {"Cd": -1.91, "Ag": 0.0}, "in_equilibrium_with": ["elemental Ag", "solid Cs₂CdCl₄"]}, "unpaired_electrons": {"+1": 0, "0": 1, "-1": 0}}, "ground_state": {"method": "r²SCAN+rVV10", "program": "our DFT code", "energy_above_hull_meV_per_atom": 0, "magnetic_order": "none"}, "notes_on_the_results": {"notes": ["Aligned by the mean electrostatic potential, HSE06's valence-band top lies 0.69 eV below r²SCAN+rVV10's, and its conduction-band bottom 0.35 eV above r²SCAN+rVV10's, whose gap is 2.76 eV with the supercell's settings. Unless it is said below, a deep level stays put while those edges move, so its depth changes by that edge's shift.", "The charges' crossing (+1/−1) lies 2.90 eV above the valence-band top.", "At a charge of +1, it has 5 Cl at 2.46 to 2.66 Å, where Ag had 5 Cl at 2.52 to 2.83 Å. At a charge of −1, it has 4 Cl at 2.72 to 3.02 Å and 2 Ag at 2.77 Å, where Ag had 5 Cl at 2.52 to 2.83 Å (of which 1 Cl is now 3.37 Å away), and lies 0.6 Å off the site, and one Cl atom has moved 1.1 Å away from the defect's site. At a charge of 0 the defect has the localised electron. 47% of its orbital is on one Cd, with 42% in all on five Cl nearby. The Cd's 5 bonds to Cl, of 2.46 to 2.66 Å, lengthen by between 0.24 and 0.28 Å.", "The following capture's numbers are only for information, and aren't settled, since the energy of one of its two charges isn't. At a charge of 0 the defect can capture a hole from the valence-band top, which frees 2.66 eV. The atoms then move, by 4.9 amu^½ Å in mass-weighted distance, and give 1.28 eV to phonons, so the emission peaks at 1.38 eV. Of that relaxation, 0.34 eV is the correction for the cell's size, mostly for the ions' polarisation beyond it. The motion and its forces are only those within the cell. By the forces that set off that motion, the phonons' mean energy is 22 meV, and so the Huang–Rhys factor is 58. That makes the band 0.40 eV wide at half its height in the cold, and 0.62 eV at 300 K. The two states' parabolas cross 0.37 eV up, which is the classical barrier to capture without light. Any error in HSE06's gap passes into these energies.", "At a charge of 0 the electron is loosely trapped. In our tests such ones came out up to 1.1 eV deeper than in HSE06, so that charge's energy and levels aren't settled. That charge may be the lowest in mid-gap, so the energy there isn't settled.", "These numbers aren't settled, and are only for information. The charges that came out stable are +1, 0 and −1. With the Fermi level at the valence-band top, the formation energy came out at 2.02 eV at a charge of 0. A localised carrier's energy is from an orbital of the distorted cell without it, and moves with its band edge from r²SCAN to HSE06. Counted from the valence-band top, the runs put the level (+1/0) at 2.66 eV and the level (0/−1) at 3.13 eV. In mid-gap the formation energy came out at 1.25 eV.", "Cl₂ is taken as no richer than at 1000 K and 1 bar, and all else is at 0 K. With the Fermi level less than 0.64 eV above the valence-band top its energy is below zero, so it would form until it had pushed the Fermi level back.", "Only the nearest neighbours are listed, so longer bonds may be left out. HSE06 often makes so wide a gap too narrow, by a few tenths of an eV or, in the widest, by over 2 eV, so levels may lie further from one edge or both than is given, and one just inside the true gap may be missed. The edges' error also passes into the formation energies of charged states, and of those with a shallow or localised carrier."], "on_the_method": {"known_error": "Twenty donors' levels were 0.15 eV from measured ones on average, but the seven deeper than 0.1 eV were 0.4 off and the worst 1.4; formation energies were 0.5 eV off for Schottky and Frenkel pairs, nearly all in halides, and a like calculation of neutral oxygen vacancies was 0.8 eV off."}}, "run_times": {"this_property": ["Our DFT code, r²SCAN single point, 2 runs (8 atoms): 7 s (40 k-points) and 11 s (160 k-points) on 4 vCPUs (AMD EPYC).", "Our DFT code, r²SCAN single point with band energies, 4 runs (8 atoms, 40 k-points): from 6 s (bands at 10 k-points) to 14 s (bands at 76 k-points) on 4 vCPUs (AMD EPYC), summing to 37 s.", "Our DFT code, HSE06 single point with band energies (8 atoms, 48 k-points, bands at 1 k-point): 39 s on 16 vCPUs (Intel Xeon).", "Our DFT code, r²SCAN single point with band energies (8 atoms, 100 k-points, bands at 4 k-points): 12 s on 4 vCPUs (Intel Xeon).", "Our DFT code, r²SCAN DFPT Γ-point phonons, permittivity and Born charges with their ground state (8 atoms, 40 k-points, further k-points of its own for the field's response): 38 s on 16 vCPUs (Intel Xeon).", "pydefect, finite-size charge corrections, 16 runs: 2 to 3 s each on 4 vCPUs (AMD EPYC), summing to 40 s.", "Its runs, timed or not, include those on the perfect crystal, and any on an element, but not those behind its hull of competing phases."]}}